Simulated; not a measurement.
{"formula": "Y4Al2O9", "space_group": "P2_1/c", "property": "point defect", "of": {"defect": "Cl on O's site", "site": ["O", "4e", 0.1891, 0.0033, 0.6064]}, "method": {"name": "HSE06 supercell at one k-point, with the atoms held where r²SCAN left them after a search in PBEsol, and corrected for its size", "program": "VASP 6.6.1, with our DFT code for the band gap and the permittivities, and pydefect 0.10.1 for the correction", "known_error": "Twenty donors' levels were 0.13 eV from measured ones on average, but the eight deeper than 0.1 eV were 0.3 off and the worst 1.2."}, "notes": ["Only the nearest neighbours are listed, so longer bonds may be left out.", "The remaining notes are on the crystal's structure and ground state.", "The gap in r²SCAN is typically 20 to 30% too narrow, by our tests."], "caution": "Some of these results are doubtful; see the notes after them.", "values": {"host_band_gap_eV": 6.13, "stable_charges": null, "transition_levels": [{"charges": "+1/-1", "above_valence_band_eV": null, "below_conduction_band_eV": null}]}, "structure": {"cell": {"a": 7.347, "b": 10.415, "c": 11.135, "beta": 108.35}, "sites": [["Y", "4e", 0.0852, 0.117, 0.4117], ["Y", "4e", 0.2321, 0.6118, 0.7131], ["Y", "4e", 0.2764, 0.0941, 0.8051], ["Y", "4e", 0.4092, 0.6326, 0.0587], ["Al", "4e", 0.0883, 0.6801, 0.3842], ["Al", "4e", 0.4551, 0.1748, 0.1243], ["O", "4e", 0.0258, 0.5244, 0.3293], ["O", "4e", 0.0332, 0.2286, 0.7477], ["O", "4e", 0.1134, 0.7366, 0.5366], ["O", "4e", 0.1891, 0.0033, 0.6064], ["O", "4e", 0.3185, 0.7228, 0.3824], ["O", "4e", 0.3218, 0.2366, 0.9779], ["O", "4e", 0.3334, 0.0002, 0.3911], ["O", "4e", 0.4329, 0.0104, 0.1414], ["O", "4e", 0.4759, 0.2418, 0.7659]], "relaxed_in": "r²SCAN", "starting_structure": "a calculated one from the Materials Project"}, "ground_state": {"method": "r²SCAN", "program": "our DFT code", "energy_above_hull_meV_per_atom": 22, "magnetic_order": "none"}, "notes_on_the_results": {"notes": ["Charges from +1 to −1 were calculated, in a supercell of 120 atoms whose images lie 11.2 Å apart. There, at one mean-value k-point, away from Γ, VASP relaxed eleven defect structures with PBEsol, and then, with r²SCAN, the best at each charge that the defect held. A relaxation stops, often at its first step in the second functional, once it is predicted to gain under 4 meV more in the first or 8 meV in the second, and that gain is counted. One that runs out of steps may have up to 50 meV left. The size correction (after Kumagai and Oba) uses a static permittivity of 12.4 to 14.3 by axis. Of three sites it is on the one that is lowest at a charge of +1, by 1.71 and 2.28 eV in PBEsol. Its other charges were started only there, and on another site its levels may differ. Of the nine sites that O has, only three were calculated.", "VASP then ran HSE06 on four of the defect's structures and on the perfect cell, with the atoms held. Those are the states that were stable in r²SCAN or might become so, and the hybrid hasn't tested any other charge. The valence-band top is the perfect cell's highest level, moved by r²SCAN's step from its k-point to the true top, and the gap of 6.1 eV is HSE06's by our DFT code.", "As the Fermi level rises through the gap, the defect's charge seems to go from +1 to −1. (+1/−1) isn't settled: at a charge of 0, the study in r²SCAN, with self-interaction taken out, traps its electron, and the hybrid binds it less than that study does, and by under 0.6 eV if at all, on a structure from that study. Whatever that state's energy, the charges +1 and −1 cross 5.43 eV above the valence-band top and 0.70 eV below the conduction-band bottom, so the donor level is at least that deep. The charge of −1 may not be stable at all, since the state at a charge of 0 may lie lower.", "Counting from the valence-band top, the study from r²SCAN's energies, in the same gap, has (+1/0) at 5.19 eV; (0/−1) unsettled at 5.73 eV. That study's energy at a charge of 0 isn't plain r²SCAN's, whose self-interaction tends to spread a carrier. The trapped electron's energy is taken from its orbital, as calculated in the same structure without that carrier. Not all of that study's levels are settled.", "At a charge of +1, it has 4 Y at 2.64 to 2.72 Å and 5 O at 3.00 to 3.22 Å, where O had 4 Y at 2.30 to 2.38 Å and 4 O at 2.89 to 3.27 Å. At a charge of −1, it has 4 Y at 2.65 to 2.78 Å and 5 O at 2.99 to 3.20 Å, where O had 4 Y at 2.30 to 2.38 Å and 5 O at 2.89 to 3.38 Å.", "With self-interaction taken out, the study in r²SCAN traps an electron 0.94 eV from the conduction-band bottom, at a charge of 0. Methods can differ by half an eV or more on such a carrier, even on one structure.", "These further numbers aren't settled. A state at a charge of 0 isn't counted, since a carrier is bound less than in r²SCAN with its self-interaction taken out. If it is counted, then by HSE06's own states, at +1, 0 and −1, the metastable (+1/0) lies 0.59 eV below the conduction-band bottom.", "HSE06 often makes so wide a gap too narrow, by a few tenths of an eV or, in the widest, by over 2 eV, so levels may lie further from one edge or both than is given, and one just inside the true gap may be missed.", "Another form of this crystal is 2 meV per atom lower, so this one may be unstable to a distortion that this supercell can't hold."]}, "run_times": {"this_property": ["Our DFT code, r²SCAN single point (60 atoms, 12 k-points): 17 s on 16 vCPUs (AMD EPYC).", "Our DFT code, HSE06 single point with band energies (60 atoms, 6 k-points, bands at 1 k-point): 2.3 min on 32 vCPUs (AMD EPYC).", "Our DFT code, r²SCAN single point with band energies (60 atoms, 36 k-points, bands at 4 k-points): 21 s on 16 vCPUs (AMD EPYC).", "Our DFT code, r²SCAN DFPT Γ-point phonons, permittivity and Born charges with their ground state (60 atoms, 12 k-points, further k-points of its own for the field's response): 6.9 min on 16 vCPUs (AMD EPYC).", "pydefect, finite-size charge corrections, 17 runs: 2 to 4 s each on 4 vCPUs, summing to 45 s.", "Its runs, timed or not, include those on the perfect crystal, and the semilocal search for the defect's structures."]}}